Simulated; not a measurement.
{"series": "Permittivity and gap: perovskite BaTiO₃ with n times 1 K for Ba and 1 Nb for Ti, with its cations in a quasi-random order, stress-free", "what_changes": "the share", "about": "These values are gathered from the members' own records, and the series may have further members that aren't given here. A pair of members is compared in the methods that have both. The methods disagree on it if two put it in opposite orders, each by more than any stated margin, and it's otherwise too close to tell if one is within that margin. Signs are counted likewise. A percentage is null where the mean size is within the margin. Agreement between methods doesn't show that they're right.", "quantities": [{"quantity": "1000 over the mean static permittivity", "methods_and_checks": [{"for": ["n = 0"], "about": "DFT in VASP at 0 K, in small ordered cells, from structures that the learned potential PET-MAD proposed. Each functional has its own relaxations. A ferroelectric cell's permittivity is that of one frozen domain. So a dopant or strain that makes it more polar can lower it here, and yet raise it at room temperature, by bringing the Curie point nearer. No such permittivity has a check against measurements. Of the checks against measurements that bear on such cells, r²SCAN+rVV10 passed 2 and missed 2, as the members' records say."}, {"for": ["n = 1 in 8 formula units, Ba₇KTi₇NbO₂₄", "n = 2 in 8 formula units, Ba₆K₂Ti₆Nb₂O₂₄", "n = 4 in 8 formula units, Ba₄K₄Ti₄Nb₄O₂₄"], "about": "DFT in VASP at 0 K, in small ordered cells, from structures that the learned potential PET-MAD proposed. Each functional has its own relaxations. A ferroelectric cell's permittivity is that of one frozen domain. So a dopant or strain that makes it more polar can lower it here, and yet raise it at room temperature, by bringing the Curie point nearer. No such permittivity has a check against measurements. Of the checks against measurements that bear on such cells, r²SCAN+rVV10 passed 2 and missed 3, as the members' records say. It missed the check of changes with doping and alloying. A doped cell is one arrangement in one shape of cell, either of which can decide the sign of a change."}], "members": [{"member": "n = 0", "note": "By formal charges, its ions' shifts give a polarisation in µC/cm² of 23.4 in r²SCAN+rVV10, 22.7 in PBEsol and 17.7 in the LDA. Its own record lists a doubt.", "r²SCAN+rVV10": 20.5, "PBEsol": 17.9, "LDA": 11.2}, {"member": "n = 1 in 8 formula units, Ba₇KTi₇NbO₂₄", "note": "By formal charges, its ions' shifts give a polarisation in µC/cm² of 21.8 in r²SCAN+rVV10, 21.4 in PBEsol and 17 in the LDA. Its own record lists a doubt.", "r²SCAN+rVV10": 16.5, "PBEsol": 15.6, "LDA": 12.9}, {"member": "n = 2 in 8 formula units, Ba₆K₂Ti₆Nb₂O₂₄", "note": "As the cell repeats, its added K and Nb atoms form endless rows of sites under 4 Å apart. By formal charges, its ions' shifts give a polarisation in µC/cm² of 19.8 in r²SCAN+rVV10, 19.7 in PBEsol and 16.1 in the LDA. Its own record lists a doubt.", "r²SCAN+rVV10": 9.2, "PBEsol": 9.8, "LDA": 11.6}, {"member": "n = 4 in 8 formula units, Ba₄K₄Ti₄Nb₄O₂₄", "note": "As the cell repeats, its added K and Nb atoms form an endless network of sites under 4 Å apart. By formal charges, its ions' shifts give a polarisation in µC/cm² of 10.5 in r²SCAN+rVV10, 13.3 in PBEsol and 11.2 in the LDA. Its own record lists a doubt.", "r²SCAN+rVV10": 6.0, "PBEsol": 6.6, "LDA": 8.8}], "agreement": {"margin": 0.4, "all methods": {"on_each_member's_sign": {"agree": 4, "disagree": 0}, "on_each_pair's_order": {"agree": 4, "disagree": 1, "too_close_to_tell": 1}}, "PBEsol against r²SCAN+rVV10": {"on_each_member's_sign": {"agree": 4, "disagree": 0}, "on_each_pair's_order": {"agree": 6, "disagree": 0}, "mean_difference": -0.575, "mean_absolute_difference_as_percent_of_the_mean_size": 9.0, "mean_absolute_difference_in_changes_between_members_as_percent_of_their_mean_size": 21.9}, "LDA against r²SCAN+rVV10": {"on_each_member's_sign": {"agree": 4, "disagree": 0}, "on_each_pair's_order": {"agree": 4, "disagree": 1, "too_close_to_tell": 1}, "mean_difference": -1.92, "mean_absolute_difference_as_percent_of_the_mean_size": 34.7, "mean_absolute_difference_in_changes_between_members_as_percent_of_their_mean_size": 83.3}}}, {"quantity": "the permittivity between fields of ±1 MV/cm along the most polarisable axis", "methods_and_checks": [{"for": ["n = 0"], "about": "DFT in VASP at 0 K, in small ordered cells, from structures that the learned potential PET-MAD proposed. Each functional has its own relaxations. Of the checks against measurements that bear on such cells, r²SCAN+rVV10 passed none and missed 1, as the members' records say."}, {"for": ["n = 1 in 8 formula units, Ba₇KTi₇NbO₂₄", "n = 2 in 8 formula units, Ba₆K₂Ti₆Nb₂O₂₄", "n = 4 in 8 formula units, Ba₄K₄Ti₄Nb₄O₂₄"], "about": "DFT in VASP at 0 K, in small ordered cells, from structures that the learned potential PET-MAD proposed. Each functional has its own relaxations. Of the checks against measurements that bear on such cells, r²SCAN+rVV10 passed none and missed 1, as the members' records say. A doped cell is one arrangement in one shape of cell, either of which can decide the sign of a change."}], "members": [{"member": "n = 0", "note": "The field switches it in the LDA. Its own record lists a doubt.", "r²SCAN+rVV10": 53.4, "PBEsol": 66.4, "LDA": 259.0}, {"member": "n = 1 in 8 formula units, Ba₇KTi₇NbO₂₄", "note": "The field switches it in the LDA. Its own record lists a doubt.", "r²SCAN+rVV10": 71.1, "PBEsol": 74.0, "LDA": 246.0}, {"member": "n = 2 in 8 formula units, Ba₆K₂Ti₆Nb₂O₂₄", "note": "As the cell repeats, its added K and Nb atoms form endless rows of sites under 4 Å apart. The field switches it in the LDA. Its own record lists a doubt.", "r²SCAN+rVV10": 106.0, "PBEsol": 109.0, "LDA": 196.0}, {"member": "n = 4 in 8 formula units, Ba₄K₄Ti₄Nb₄O₂₄", "note": "As the cell repeats, its added K and Nb atoms form an endless network of sites under 4 Å apart. Its own record lists a doubt.", "r²SCAN+rVV10": 110.0, "PBEsol": 111.0, "LDA": 129.0}], "agreement": {"margin": 3.3, "all methods": {"on_each_member's_sign": {"agree": 4, "disagree": 0}, "on_each_pair's_order": {"agree": 0, "disagree": 6}}, "PBEsol against r²SCAN+rVV10": {"on_each_member's_sign": {"agree": 4, "disagree": 0}, "on_each_pair's_order": {"agree": 5, "disagree": 0, "too_close_to_tell": 1}, "mean_difference": 4.98, "mean_absolute_difference_as_percent_of_the_mean_size": 5.8, "mean_absolute_difference_in_changes_between_members_as_percent_of_their_mean_size": 17.6}, "LDA against r²SCAN+rVV10": {"on_each_member's_sign": {"agree": 4, "disagree": 0}, "on_each_pair's_order": {"agree": 0, "disagree": 6}, "mean_difference": 122.0, "mean_absolute_difference_as_percent_of_the_mean_size": 143.8, "mean_absolute_difference_in_changes_between_members_as_percent_of_their_mean_size": 314.9}}}, {"quantity": "the gap, in eV", "methods_and_checks": [{"for": ["n = 0"], "about": "DFT in VASP at 0 K, in small ordered cells, from structures that the learned potential PET-MAD proposed. Each functional has its own relaxations, but for the hybrids and any G₀W₀, which are on the r²SCAN+rVV10 structures. Of the checks against measurements that bear on such cells, HSE06 passed 1 and missed none, as the members' records say."}, {"for": ["n = 1 in 8 formula units, Ba₇KTi₇NbO₂₄", "n = 2 in 8 formula units, Ba₆K₂Ti₆Nb₂O₂₄", "n = 4 in 8 formula units, Ba₄K₄Ti₄Nb₄O₂₄"], "about": "DFT in VASP at 0 K, in small ordered cells, from structures that the learned potential PET-MAD proposed. Each functional has its own relaxations, but for the hybrids and any G₀W₀, which are on the r²SCAN+rVV10 structures. Of the checks against measurements that bear on such cells, HSE06 passed 1 and missed none, as the members' records say. A doped cell is one arrangement in one shape of cell, either of which can decide the sign of a change."}], "members": [{"member": "n = 0", "note": "Its own record lists a doubt.", "r²SCAN+rVV10": 2.75, "PBEsol": 2.32, "LDA": 2.13, "HSE06": 3.87, "dielectric-dependent hybrid": 3.88, "G₀W₀": 4.3}, {"member": "n = 1 in 8 formula units, Ba₇KTi₇NbO₂₄", "note": "Its own record lists a doubt.", "r²SCAN+rVV10": 2.52, "PBEsol": 2.11, "LDA": 1.98, "HSE06": 3.59, "dielectric-dependent hybrid": 3.63}, {"member": "n = 2 in 8 formula units, Ba₆K₂Ti₆Nb₂O₂₄", "note": "As the cell repeats, its added K and Nb atoms form endless rows of sites under 4 Å apart. Its own record lists a doubt.", "r²SCAN+rVV10": 2.42, "PBEsol": 2.03, "LDA": 1.86, "HSE06": 3.44, "dielectric-dependent hybrid": 3.51}, {"member": "n = 4 in 8 formula units, Ba₄K₄Ti₄Nb₄O₂₄", "note": "As the cell repeats, its added K and Nb atoms form an endless network of sites under 4 Å apart. Its own record lists a doubt.", "r²SCAN+rVV10": 2.07, "PBEsol": 1.66, "LDA": 1.55, "HSE06": 3.06, "dielectric-dependent hybrid": 3.16}], "agreement": {"margin": 0.02, "all methods": {"on_each_member's_sign": {"agree": 4, "disagree": 0}, "on_each_pair's_order": {"agree": 6, "disagree": 0}}, "PBEsol against r²SCAN+rVV10": {"on_each_member's_sign": {"agree": 4, "disagree": 0}, "on_each_pair's_order": {"agree": 6, "disagree": 0}, "mean_difference": -0.41, "mean_absolute_difference_as_percent_of_the_mean_size": 16.8, "mean_absolute_difference_in_changes_between_members_as_percent_of_their_mean_size": 5.6}, "LDA against r²SCAN+rVV10": {"on_each_member's_sign": {"agree": 4, "disagree": 0}, "on_each_pair's_order": {"agree": 6, "disagree": 0}, "mean_difference": -0.56, "mean_absolute_difference_as_percent_of_the_mean_size": 23.0, "mean_absolute_difference_in_changes_between_members_as_percent_of_their_mean_size": 15.0}, "HSE06 against r²SCAN+rVV10": {"on_each_member's_sign": {"agree": 4, "disagree": 0}, "on_each_pair's_order": {"agree": 6, "disagree": 0}, "mean_difference": 1.05, "mean_absolute_difference_as_percent_of_the_mean_size": 43.0, "mean_absolute_difference_in_changes_between_members_as_percent_of_their_mean_size": 20.6}, "dielectric-dependent hybrid against r²SCAN+rVV10": {"on_each_member's_sign": {"agree": 4, "disagree": 0}, "on_each_pair's_order": {"agree": 6, "disagree": 0}, "mean_difference": 1.1, "mean_absolute_difference_as_percent_of_the_mean_size": 45.3, "mean_absolute_difference_in_changes_between_members_as_percent_of_their_mean_size": 6.5}}}]}